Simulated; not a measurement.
{"formula": "Tl3Dy2ErTe6", "space_group": "C2/m", "property": "relaxed structure and formation energy", "method": {"name": "r²SCAN+rVV10", "program": "our DFT code"}, "notes": ["A learned potential took the relaxation's first steps, and DFT finished it. No distortion of lower symmetry was looked for, except any that an order of spins or orbitals brings, so the crystal may be unstable against one.", "The values with spin–orbit coupling rest on a further run, with no atom moved. All the others leave it out. In our tests on six compounds, our DFT code and VASP differed by 0.01 eV per atom on average in the coupling's effect on the formation energy.", "The hull is built from a list of measured and predicted phases of these elements, in the same method. Most of those were relaxed by a learned potential and then loosely by DFT, which in a few left the potential's cell as it was.", "A label such as Tl1 counts that element's sites, in the structure's order.", "Our list of phases has no other structure of this formula, so none was compared.", "Dy and Er are calculated as trivalent, with their 4f electrons held in the core, so those moments and levels are left out. Their PAW files are pslibrary's, regenerated with an added f projector that was set by agreement with VASP.", "Holding 4f in the core leaves false steps in formation energy from one lanthanide to the next. The energy above the hull mostly cancels these steps. A frozen 4f shell overstates the lanthanides' contraction. In our r²SCAN tests against measured cells, insulators' volumes were typically 2% too large with Pr or Nd and 1 to 2% too small with Dy to Tm, against 0.5% too large with Y, La or Lu.", "Without spin–orbit coupling, a narrow gap in r²SCAN+rVV10 of a compound of Sb, Te, Hg or Tl can be too wide as well as too narrow.", "With spin–orbit coupling a gap in r²SCAN+rVV10 is usually too narrow, so it needn't be nearer the real one than the gap without.", "Its values with spin–orbit coupling are our DFT code's without it, plus the changes that VASP finds in r²SCAN, since our DFT code can't add it with our PAW files that hold 4f electrons in the core."], "structure": {"cell": {"a": 7.603, "b": 13.168, "c": 8.478, "beta": 107.39}, "sites": [["Tl", "2a", 0, 0, 0], ["Tl", "4g", 0, 0.3326, 0], ["Dy", "4h", 0, 0.1666, 0.5], ["Er", "2d", 0, 0.5, 0.5], ["Te", "4i", 0.2404, 0, 0.715], ["Te", "8j", 0.2371, 0.3343, 0.7143]], "relaxed_in": "r²SCAN+rVV10", "before_relaxation": {"source": "a calculated one from the Alexandria database", "space_group": "C2/m", "cell": {"a": 7.692, "b": 13.323, "c": 8.582, "beta": 107.38}, "sites": [["Tl", "2a", 0, 0, 0], ["Tl", "4g", 0, 0.3327, 0], ["Dy", "4h", 0, 0.1666, 0.5], ["Er", "2d", 0, 0.5, 0.5], ["Te", "4i", 0.2395, 0, 0.7128], ["Te", "8j", 0.2365, 0.3343, 0.7123]]}}, "values": {"formation_energy_eV_per_atom": -1.23, "energy_above_hull_meV_per_atom": 0, "band_gap_eV": 0.74, "gap_is_direct": false, "least_direct_gap_eV": 1.36, "density_g_per_cm3": 7.67, "volume_Å3_per_atom": 33.75, "magnetic_order_without_4f_moments": "none", "formation_energy_with_spin_orbit_eV_per_atom": -1.191, "band_gap_with_spin_orbit_eV": 0.61, "least_direct_gap_with_spin_orbit_eV": 1.1, "dimensions_of_bonding": 3, "is_polar": false, "nearest_neighbours_Å": {"Er–Te": 3.06, "Dy–Te": 3.08, "Tl–Te": 3.42}, "neighbours": {"Tl1": "6 Te (4 at 3.42 and 2 at 3.44 Å) [TlTe₆ octahedron, angles 79 to 101°]", "Tl2": "6 Te (2 at 3.42, 2 at 3.43 and 2 at 3.44 Å) [TlTe₆ octahedron, angles 79 to 101°]", "Dy": "6 Te at 3.08 Å [DyTe₆ octahedron]", "Er": "6 Te at 3.06 Å [ErTe₆ octahedron]", "Te1": "1 Er at 3.06 Å, 2 Dy at 3.08 Å and 3 Tl (2 at 3.43 and 1 at 3.44 Å)", "Te2": "1 Er at 3.06 Å, 2 Dy at 3.08 Å and 3 Tl (2 at 3.42 and 1 at 3.44 Å)"}, "lowest_mixture_of_other_formulas": [{"formula": "TlDyTe2", "space_group": "R-3m", "share_of_atoms": 0.667, "formation_energy_eV_per_atom": -1.236, "structure_is_from": "the Materials Project"}, {"formula": "TlErTe2", "space_group": "R-3m", "share_of_atoms": 0.333, "formation_energy_eV_per_atom": -1.218, "structure_is_from": "the Materials Project"}], "energy_above_that_mixture_meV_per_atom": 0}, "notes_on_the_results": {"notes": ["Through its 6 Te, each Tl shares edges with 6 Tl, 4 Dy and 2 Er, and corners with 4 Dy and 2 Er. Through its 6 Te, Dy shares edges with 6 Tl, 3 Dy and 3 Er, and corners with 6 Tl. Through its 6 Te, Er shares edges with 6 Tl and 6 Dy, and corners with 6 Tl.", "The formation energy is relative to hcp Tl, hcp Dy (taken without spin, though weak 5d moments would lower that metal by about 20 meV per atom in r²SCAN with 4f frozen), hcp Er (taken without spin, though weak 5d moments would lower that metal by about 20 meV per atom in r²SCAN with 4f frozen) and trigonal Te.", "No moments survive from a start with parallel spins.", "The band gap is indirect, from the zone-boundary point k = (0, 0, 0.5) to a point near k = (0.53, 0.41, −0.4). The least direct gap lies at a point near k = (0, 0.1, 0.5). Here k is in the reciprocal axes of the conventional cell.", "In VASP's r²SCAN, the gap with spin–orbit coupling is 0.66 eV, against 0.78 eV without it. Its band edges weren't searched for again with spin–orbit coupling, so its gap with that may be too wide."], "on_the_method": {"known_error": "On compounds with a large volume per atom in our tests, it missed measured formation enthalpies by 0.06 eV per atom and volumes by 1.7% on average. Its competing phases and elements may have used any of our builds. Put on one zero, their energies agreed within 0.13 meV per atom in nine of ten, but about one magnetic run in fifty ended in another state."}}, "run_times": {"relaxation_and_ground_state": ["The learned potential PET-OMat, first guess at the structure, which DFT may not use (12 atoms): 8 s on 4 vCPUs (AMD EPYC).", "Our DFT code, r²SCAN+rVV10 single point (12 atoms, 3×3×3 k-mesh, spin-polarised): 66 s on 4 vCPUs (Intel Xeon).", "Our DFT code, r²SCAN+rVV10 relaxation, 2 runs (12 atoms): 18 s (100 k-points, 2 steps) and 20 s (3×3×3 k-mesh, 6 steps) on 16 vCPUs (Intel Xeon).", "Our DFT code, r²SCAN+rVV10 single point with band energies, 3 runs (12 atoms, 63 k-points): from 26 s (bands at 46 k-points) to 27 s (bands at 27 k-points) on 16 vCPUs (Intel Xeon), summing to 80 s."]}}